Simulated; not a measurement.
{"material": "Fe(110) on Sr-ended SrSnO₃(010) (orthorhombic perovskite structure)", "family": "metal films on oxides and halides", "design": {"metal": "Fe(110)", "substrate": "SrSnO3(010):Sr"}, "interface": "Fe(110) on Sr-ended SrSnO₃(010) (orthorhombic perovskite structure)", "metal_structure": "bcc", "model": "A clean film on a clean face, at 0 K. It is strained to a common cell with at least six of its atoms to a layer, and never to a smaller one or a multiple of that, even where the two lattices match, so it usually meets the face at many different sites. The work of adhesion is the work to part them, or twice the metal's surface energy if that is less. The contact angle follows from it by the Young–Dupré equation.", "method": "r²SCAN+rVV10 with PAW at 450 eV, in the DFT code. The learned potential PET-MAD searched for the face's reconstruction and the film's placing, and DFT relaxed the lowest that it found, with the ceramic's lower half held and the film's outer layers rigid. There is no dipole correction. Each material's crystal and surface energy, and an insulator's band edges, were calculated once beforehand, and aren't among this design's timed runs.", "check_against_measurements": {"summary": "The work of adhesion was compared with published wetting, mostly read at second hand (Harding 1970, Ogino 1973, Li 1992, Gladkikh 2015, and others). Nearly all is of liquid drops, whose works were divided by 0.78, the median ratio of the liquids' measured tensions to the calculated surface energies. On 46 pairs, changes were 0.73 J/m² off, against 0.84 for predicting none, but changes of substrate alone were no better than predicting none, and Fe, Co and Ni on silica came out about 1 J/m² too low. So the least change is supported only for a change of metal. A single contact angle, fitted to all pairs, does better, at 0.60. Pairs that reacted in the laboratory were left out, though some are allowed here, such as Ti on MgO. The angle was not scored, and the height and the barrier are unchecked. Three pairs that were found later, on Y₂O₃ and BaTiO₃, were missed by 0.4 to 0.6 J/m², and leave those figures nearly as they are. Only 16 of the listed crystals were compared, so the rest are unchecked, as are films of Sb, Bi and compounds.", "properties": {"work of adhesion": {"bar": "missed, with an error in a change of 0.73 J/m² where at most 0.45 was allowed, and 73% of signs right where 80% were needed", "least_change_taken_as_resolved": "0.8 J/m²"}}, "failed": {"a work of adhesion's change between two substrates": "an error in a change of 0.68 J/m², against a bar of 0.45 and 0.60 for predicting no change"}}, "known_limit": "The work to part is the strained film's, while the metal's surface energy is the unstrained one. The contact angle, the cap on the work of adhesion and any interface energy therefore mix the two, and may be biased where the strain changes the film's area by over 5%, as it does in this cell. The size of that bias wasn't calculated.", "warnings": ["This face's ending names its highest atoms, or an ionic crystal's highest cation, which needn't make up its whole outer plane.", "A barrier below about 1 eV may be no barrier at all, since r²SCAN's Fermi level stops near its own conduction edge, which lies up to 0.8 eV below HSE06's.", "PET-MAD has no spin and distorts iron films, so this placing is little better than random. A defect left in the film can lower the work by about 0.25 J/m².", "The pair was screened for reactions by a potential with no spin, which can miss this metal's."], "work_of_adhesion_J_per_m2": 1.24, "work_to_part_J_per_m2": 1.24, "work_to_part_before_sides_relax_J_per_m2": 1.96, "work_to_part_by_PET_MAD_J_per_m2": 1.68, "given_back_as_sides_relax_J_per_m2": {"film": 0.56, "ceramic": 0.16}, "contact_angle_degrees": 124, "metal_surface_energy_J_per_m2": 2.84, "ceramic_surface_energy_mean_of_both_faces_J_per_m2": 1.5, "first_layer_above_highest_ceramic_atom_angstrom": 2.47, "first_layer_to_nearest_ceramic_atom": {"Fe–Sr": {"least_angstrom": 2.96, "mean_angstrom": 3.24, "film_atoms": 12, "film_atoms_near_the_least": 8, "near_means_within_angstrom": 0.35}, "Fe–O": {"least_angstrom": 1.89, "mean_angstrom": 2.97, "film_atoms": 12, "film_atoms_near_the_least": 4, "near_means_within_angstrom": 0.35}, "Fe–Sn": {"least_angstrom": 3.89, "mean_angstrom": 4.83, "film_atoms": 12, "film_atoms_near_the_least": 4, "near_means_within_angstrom": 0.35}}, "in_the_top_angstrom_of_a_cell_of_the_bare_face": "2 O and 2 Sr", "area_angstrom2": 65.2, "film_principal_strains": [-0.0011, -0.0566], "angle_as_laid_between_film_shortest_in_plane_bond_and_face_shortest_repeat_degrees": 36.8, "k_mesh": [5, 2, 1], "electron_barrier_with_HSE06_edges_eV": 0.11, "ceramic_HSE06_gap_on_its_mesh_eV": 3.64, "barrier_range_over_the_middle_atoms_eV": 0.77, "barrier_definition": "The bulk's HSE06 conduction edge, lined up on the electrostatic potential at the slab's middle atoms, less the slab's r²SCAN+rVV10 Fermi level. The range is the span of those atoms' line-ups. That span is between single sites of a thin, relaxed slab, and isn't the mean's error. In 173 test designs the innermost atoms alone moved the mean by at most about 0.25 eV.", "bulk_HSE06_and_r2SCAN_edges_seconds_on_16_CPUs": 79, "crystals": ["SrSnO₃ is indexed in Pnma, with a = 5.713 Å, b = 8.066 Å, c = 5.703 Å, as DFT relaxed it. It started from the Crystallography Open Database's entry 9014162, which PET-MAD relaxed first."], "structure_relaxed_by_PET_MAD": {"cell_angstrom": [[5.703, 0.0, 0.0], [0.0, 11.426, 0.0], [0.0, 0.0, 33.657]], "elements": ["Sr", "Sr", "Sr", "Sr", "O", "O", "O", "O", "O", "O", "O", "O", "Sn", "Sn", "Sn", "Sn", "O", "O", "O", "O", "Sr", "Sr", "Sr", "Sr", "O", "O", "O", "O", "O", "O", "O", "O", "Sn", "Sn", "Sn", "Sn", "O", "O", "O", "O", "Sr", "Sr", "Sr", "Sr", "O", "O", "O", "O", "O", "O", "O", "O", "Sn", "Sn", "Sn", "Sn", "O", "O", "O", "O", "Sr", "Sr", "Sr", "Sr", "O", "O", "O", "O", "O", "O", "O", "O", "Sn", "Sn", "Sn", "Sn", "O", "O", "O", "O", "Fe", "Fe", "Fe", "Fe", "Fe", "Fe", "Fe", "Fe", "Fe", "Fe", "Fe", "Fe", "Fe", "Fe", "Fe", "Fe", "Fe", "Fe", "Fe", "Fe", "Fe", "Fe", "Fe", "Fe", "Fe", "Fe", "Fe", "Fe", "Fe", "Fe", "Fe", "Fe", "Fe", "Fe", "Fe", "Fe", "Fe", "Fe", "Fe", "Fe", "Fe", "Fe", "Fe", "Fe", "Fe", "Fe", "Fe", "Fe"], "positions_angstrom": [[2.881, 11.322, 19.75], [2.894, 5.655, 19.76], [5.692, 8.511, 19.766], [5.664, 2.737, 19.751], [3.207, 8.635, 19.992], [3.192, 2.953, 19.882], [5.383, 5.925, 20.014], [5.371, -0.127, 20.0], [1.569, 7.038, 18.178], [1.525, 1.324, 18.213], [1.32, 9.883, 18.163], [1.278, 4.178, 18.205], [2.848, 8.58, 17.85], [2.818, 2.875, 17.84], [0.009, 11.421, 17.883], [0.013, 5.74, 17.894], [4.13, 10.151, 17.646], [4.121, 4.459, 17.674], [4.439, 7.317, 17.669], [4.407, 1.573, 17.703], [2.879, 5.86, 15.793], [2.876, 0.125, 15.789], [5.679, 8.704, 15.789], [5.659, 2.998, 15.802], [2.491, 8.499, 15.85], [2.473, 2.784, 15.855], [0.359, 11.374, 15.87], [0.36, 5.653, 15.874], [4.451, 7.304, 14.129], [4.447, 1.592, 14.137], [4.105, 10.16, 14.13], [4.1, 4.446, 14.139], [-0.006, -0.005, 13.799], [-0.005, 5.705, 13.801], [2.857, 8.561, 13.792], [2.853, 2.847, 13.79], [1.23, 9.796, 13.583], [1.225, 4.078, 13.584], [1.622, 6.936, 13.578], [1.622, 1.223, 13.576], [2.82, 11.273, 11.784], [2.82, 5.56, 11.784], [0.031, 8.416, 11.784], [0.031, 2.703, 11.784], [3.236, 8.644, 11.784], [3.236, 2.931, 11.784], [5.319, 5.788, 11.784], [5.319, 0.074, 11.784], [1.616, 6.95, 10.038], [1.616, 1.237, 10.038], [1.234, 9.806, 10.038], [1.234, 4.093, 10.038], [2.856, 8.566, 9.778], [2.856, 2.852, 9.778], [5.698, 11.423, 9.778], [5.698, 5.71, 9.778], [4.09, 10.181, 9.465], [4.09, 4.468, 9.465], [4.463, 7.324, 9.466], [4.463, 1.611, 9.466], [2.893, 5.846, 7.699], [2.893, 0.133, 7.699], [5.661, 8.704, 7.7], [5.661, 2.99, 7.7], [2.49, 8.514, 7.757], [2.49, 2.801, 7.757], [0.36, 11.372, 7.757], [0.36, 5.659, 7.757], [4.404, 7.27, 5.961], [4.404, 1.556, 5.961], [4.151, 10.126, 5.962], [4.151, 4.413, 5.962], [0.051, 0.02, 5.772], [0.051, 5.733, 5.772], [2.801, 8.59, 5.772], [2.801, 2.876, 5.772], [1.2, 9.793, 5.502], [1.2, 4.08, 5.502], [1.652, 6.936, 5.5], [1.652, 1.223, 5.5], [5.555, 17.191, 21.913], [6.437, 19.952, 22.594], [5.096, 14.269, 22.683], [7.039, 15.711, 22.434], [7.824, 18.093, 22.693], [2.976, 20.014, 21.801], [5.509, 11.322, 21.912], [7.0, 12.802, 22.411], [8.624, 14.281, 21.629], [3.712, 16.221, 22.651], [7.762, 10.462, 22.679], [3.641, 12.375, 22.659], [3.796, 17.978, 24.261], [4.465, 19.956, 23.423], [3.468, 14.219, 24.227], [5.275, 16.006, 24.25], [6.13, 18.217, 24.2], [7.936, 19.92, 24.269], [3.799, 10.468, 24.282], [5.33, 12.372, 24.219], [6.802, 14.203, 24.285], [7.784, 16.387, 24.416], [6.146, 10.184, 24.21], [7.792, 12.1, 24.356], [5.099, 18.471, 26.138], [6.525, 20.375, 26.138], [5.099, 14.662, 26.138], [6.525, 16.566, 26.138], [7.95, 18.471, 26.138], [3.673, 20.375, 26.138], [5.099, 10.853, 26.138], [6.525, 12.758, 26.138], [7.95, 14.662, 26.138], [3.673, 16.566, 26.138], [7.95, 10.853, 26.138], [3.673, 12.758, 26.138], [3.673, 18.471, 28.157], [5.099, 20.375, 28.157], [3.673, 14.662, 28.157], [5.099, 16.566, 28.157], [6.525, 18.471, 28.157], [7.95, 20.375, 28.157], [3.673, 10.853, 28.157], [5.099, 12.758, 28.157], [6.525, 14.662, 28.157], [7.95, 16.566, 28.157], [6.525, 10.853, 28.157], [7.95, 12.758, 28.157]]}, "structure_relaxed_by_DFT": {"cell_angstrom": [[5.703, 0.0, 0.0], [0.0, 11.426, 0.0], [0.0, 0.0, 33.657]], "elements": ["Sr", "Sr", "Sr", "Sr", "O", "O", "O", "O", "O", "O", "O", "O", "Sn", "Sn", "Sn", "Sn", "O", "O", "O", "O", "Sr", "Sr", "Sr", "Sr", "O", "O", "O", "O", "O", "O", "O", "O", "Sn", "Sn", "Sn", "Sn", "O", "O", "O", "O", "Sr", "Sr", "Sr", "Sr", "O", "O", "O", "O", "O", "O", "O", "O", "Sn", "Sn", "Sn", "Sn", "O", "O", "O", "O", "Sr", "Sr", "Sr", "Sr", "O", "O", "O", "O", "O", "O", "O", "O", "Sn", "Sn", "Sn", "Sn", "O", "O", "O", "O", "Fe", "Fe", "Fe", "Fe", "Fe", "Fe", "Fe", "Fe", "Fe", "Fe", "Fe", "Fe", "Fe", "Fe", "Fe", "Fe", "Fe", "Fe", "Fe", "Fe", "Fe", "Fe", "Fe", "Fe", "Fe", "Fe", "Fe", "Fe", "Fe", "Fe", "Fe", "Fe", "Fe", "Fe", "Fe", "Fe", "Fe", "Fe", "Fe", "Fe", "Fe", "Fe", "Fe", "Fe", "Fe", "Fe", "Fe", "Fe"], "positions_angstrom": [[2.881, 11.307, 19.694], [2.866, 5.654, 19.739], [5.8, 8.534, 19.546], [5.594, 2.726, 19.743], [3.284, 8.632, 19.872], [3.054, 2.924, 19.898], [5.382, 6.007, 19.917], [5.415, -0.224, 19.908], [1.635, 7.0, 18.054], [1.507, 1.322, 18.152], [1.406, 9.915, 17.988], [1.211, 4.144, 18.159], [2.923, 8.566, 17.811], [2.793, 2.881, 17.859], [0.012, 11.422, 17.851], [0.004, 5.743, 17.866], [4.197, 10.126, 17.497], [4.087, 4.47, 17.669], [4.497, 7.326, 17.483], [4.376, 1.562, 17.698], [2.88, 5.864, 15.798], [2.869, 0.121, 15.804], [5.716, 8.727, 15.741], [5.658, 2.98, 15.83], [2.505, 8.492, 15.8], [2.482, 2.792, 15.845], [0.36, 11.442, 15.823], [0.368, 5.594, 15.837], [4.474, 7.317, 14.081], [4.452, 1.614, 14.103], [4.105, 10.18, 14.092], [4.087, 4.461, 14.105], [-0.004, 0.012, 13.793], [-0.001, 5.701, 13.803], [2.866, 8.562, 13.79], [2.85, 2.855, 13.797], [1.241, 9.814, 13.553], [1.229, 4.082, 13.542], [1.618, 6.945, 13.548], [1.62, 1.238, 13.535], [2.82, 11.273, 11.784], [2.82, 5.56, 11.784], [0.031, 8.416, 11.784], [0.031, 2.703, 11.784], [3.236, 8.644, 11.784], [3.236, 2.931, 11.784], [5.319, 5.788, 11.784], [5.319, 0.074, 11.784], [1.616, 6.95, 10.038], [1.616, 1.237, 10.038], [1.234, 9.806, 10.038], [1.234, 4.093, 10.038], [2.856, 8.566, 9.778], [2.856, 2.852, 9.778], [5.698, 11.423, 9.778], [5.698, 5.71, 9.778], [4.09, 10.181, 9.465], [4.09, 4.468, 9.465], [4.463, 7.324, 9.466], [4.463, 1.611, 9.466], [2.893, 5.846, 7.699], [2.893, 0.133, 7.699], [5.661, 8.704, 7.7], [5.661, 2.99, 7.7], [2.49, 8.514, 7.757], [2.49, 2.801, 7.757], [0.36, 11.372, 7.757], [0.36, 5.659, 7.757], [4.404, 7.27, 5.961], [4.404, 1.556, 5.961], [4.151, 10.126, 5.962], [4.151, 4.413, 5.962], [0.051, 0.02, 5.772], [0.051, 5.733, 5.772], [2.801, 8.59, 5.772], [2.801, 2.876, 5.772], [1.2, 9.793, 5.502], [1.2, 4.08, 5.502], [1.652, 6.936, 5.5], [1.652, 1.223, 5.5], [5.368, 17.88, 21.896], [6.581, 20.001, 22.569], [5.255, 14.286, 22.682], [6.819, 16.051, 22.65], [8.087, 18.105, 22.634], [3.68, 20.005, 21.845], [5.386, 10.698, 21.891], [6.826, 12.525, 22.652], [8.362, 14.285, 21.744], [3.811, 16.184, 22.709], [8.087, 10.47, 22.634], [3.813, 12.385, 22.697], [3.884, 18.09, 24.534], [5.213, 19.997, 24.494], [3.792, 14.284, 24.572], [5.292, 16.17, 24.618], [6.646, 18.122, 24.543], [8.155, 20.0, 24.504], [3.887, 10.48, 24.531], [5.292, 12.402, 24.616], [6.752, 14.285, 24.586], [8.122, 16.232, 24.665], [6.644, 10.45, 24.541], [8.123, 12.336, 24.664], [5.271, 18.089, 26.641], [6.696, 19.994, 26.641], [5.271, 14.28, 26.641], [6.696, 16.185, 26.641], [8.122, 18.089, 26.641], [3.845, 19.994, 26.641], [5.271, 10.472, 26.641], [6.696, 12.376, 26.641], [8.122, 14.28, 26.641], [3.845, 16.185, 26.641], [8.122, 10.472, 26.641], [3.845, 12.376, 26.641], [3.845, 18.089, 28.659], [5.271, 19.994, 28.659], [3.845, 14.28, 28.659], [5.271, 16.185, 28.659], [6.696, 18.089, 28.659], [8.122, 19.994, 28.659], [3.845, 10.472, 28.659], [5.271, 12.376, 28.659], [6.696, 14.28, 28.659], [8.122, 16.185, 28.659], [6.696, 10.472, 28.659], [8.122, 12.376, 28.659]]}, "run_times": ["search of a film's placings with PET-MAD (128 atoms): 116 s on 16 vCPUs (Intel Xeon).", "r²SCAN+rVV10 relaxation of a slab (128 atoms): 2,543 s on 60 vCPUs (AMD EPYC).", "r²SCAN+rVV10 relaxation of a slab, 5 runs (48 to 80 atoms): 77 to 907 s each on 16 vCPUs (AMD EPYC).", "r²SCAN+rVV10 levels of a slab (128 atoms): 154 s on 60 vCPUs (Intel Xeon)."]}